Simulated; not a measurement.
{"material": "Au₅Sn with Pd on 2 of 20 Au sites and Zn on 1 of 4 Sn sites", "family": "alloyed compounds of solder joints and wire bonds", "design": {"compound": "Au5Sn", "pad_additive": "Pd", "pad_percent": 10, "solder_additive": "Zn", "solder_percent": 20}, "formula": "Au18Pd2Sn3Zn", "started_from": "a measured structure of the plain compound (Osada et al., Transactions of the Japan Institute of Metals, 1974; Crystallography Open Database 1510571)", "space_group_of_that_start": "R32", "method": "r²SCAN, at 0 K, with the cell and atoms relaxed and without spin–orbit coupling", "check_against_measurements": {"summary": "For plain compounds the change of volume passed its check against diffraction, where differences between two missed by 1.6 percentage points (root mean square, 106 crystals), or 2.1 for those of Fe and Co (19). So did an additive's effect on it in alloys without Fe or Co, missing by 0.8 in 10 series. The heat was compared with calorimetry on 52 crystals, and on 11 additions, whose effects it missed by 3.7 kJ for each mole of atoms, against a bar of 2.5, and the energy above rivals is unchecked.", "properties": {"change of volume": {"bar": "missed, with an error in an additive's effect of 1.01 percentage points in alloys with Fe or Co, the only ones that missed, against a bar of 1 and 1.7 for predicting no change", "least_change_taken_as_resolved": "2.2 percentage points"}, "heat of reaction": {"bar": "missed, with an error in a change of 11 kJ for each mole of atoms, against a bar of 8 and 27 for predicting no change", "least_change_taken_as_resolved": "11.1 kJ/mol of atoms"}}}, "warnings": "The compound is in the lowest of the ordered structures that were tried, which isn't always the one that is known, and it may form only when hot or under pressure. Most measured compounds of Cu, Ni, Fe and Co give out more heat than is calculated, so a positive heat needn't mean that one doesn't form. The rivals are the elements and a list of binary compounds, calculated in the same way, with no solid solutions or ternary compounds. Phonons aren't tested.", "volume_change_on_forming_from_the_solid_elements_percent": -3.77, "heat_of_formation_kJ_per_mole_of_atoms": -9.25, "energy_above_its_rivals_kJ_per_mole_of_atoms": 3.97, "rivals_lowest_mixture_by_shares_of_the_atoms": {"Au": 0.583, "Au3Zn": 0.167, "AuSn": 0.083, "PdSn": 0.167}, "largest_move_of_an_atom_on_relaxing_angstrom": 0.21, "largest_strain_of_the_cells_shape_percent": 2.5, "passes_the_test_of_stability": true, "test_of_stability": "On relaxing, no atom moves by over 0.6 Å and the cell's shape strains by at most 12%. The crystal also lies at most 5 kJ for each mole of atoms above its rivals, or, if the compound without additives already lies above its own rivals, at most 5 kJ more than that.", "volume_cubic_angstrom_per_atom": 17.748, "density_g_per_cm3": 16.295, "structure_before_relaxing": {"cell_angstrom": [[5.613, -5.095, 0.0], [5.613, 5.095, 0.0], [-4.6248, 0.0, 7.5158]], "symbols": ["Au", "Au", "Au", "Au", "Au", "Sn", "Au", "Au", "Au", "Au", "Au", "Sn", "Au", "Au", "Au", "Au", "Au", "Sn", "Pd", "Pd", "Au", "Au", "Au", "Zn"], "fractional_positions": [[0.24605, 0.74605, 0.8307], [0.25395, 0.75395, 0.1693], [0.91315, 0.58685, 0.5], [0.16843, 0.33158, 0.66315], [0.91843, 0.58158, 0.83685], [0.75, 0.25, 0.5], [0.74605, 0.24605, 0.8307], [0.75395, 0.25395, 0.1693], [0.41315, 0.08685, 0.5], [0.66842, 0.83158, 0.66315], [0.41843, 0.08158, 0.83685], [0.25, 0.75, 0.5], [0.99605, 0.99605, 0.3307], [0.00395, 0.00395, 0.6693], [0.66315, 0.83685, 0.0], [0.91842, 0.58157, 0.16315], [0.66842, 0.83157, 0.33685], [0.5, 0.5, 0.0], [0.49605, 0.49605, 0.3307], [0.50395, 0.50395, 0.6693], [0.16315, 0.33685, -0.0], [0.41842, 0.08157, 0.16315], [0.16842, 0.33157, 0.33685], [0.0, 0.0, 0.0]]}, "structure_after_relaxing": {"cell_angstrom": [[5.6694, -5.0333, 0.1041], [5.6694, 5.0333, 0.1041], [-4.5408, -0.0, 7.38]], "symbols": ["Au", "Au", "Au", "Au", "Au", "Sn", "Au", "Au", "Au", "Au", "Au", "Sn", "Au", "Au", "Au", "Au", "Au", "Sn", "Pd", "Pd", "Au", "Au", "Au", "Zn"], "fractional_positions": [[0.23855, 0.7529, 0.83221], [0.2471, 0.76145, 0.16779], [0.9149, 0.5836, 0.49596], [0.16357, 0.33275, 0.66466], [0.91845, 0.5884, 0.83942], [0.73081, 0.26919, 0.5], [0.75307, 0.23978, 0.83458], [0.76022, 0.24693, 0.16542], [0.4164, 0.0851, 0.50404], [0.67526, 0.82985, 0.66802], [0.41492, 0.08239, 0.83289], [0.27063, 0.72937, 0.5], [0.99753, 0.99805, 0.331], [0.00195, 0.00247, 0.669], [0.6722, 0.84079, -0.0007], [0.91761, 0.58508, 0.16711], [0.66725, 0.83643, 0.33534], [0.49728, 0.50272, 0.0], [0.49554, 0.49511, 0.31969], [0.50489, 0.50446, 0.68031], [0.15921, 0.3278, 0.0007], [0.4116, 0.08155, 0.16058], [0.17015, 0.32474, 0.33198], [0.00092, -0.00092, 0.0]]}, "additives_sites": "One ordered arrangement, the lowest that the learned potential PET-MAD found on relaxing candidates. It also gave the starting volume.", "run_times": ["search of arrangements with the learned potential PET-MAD, 2 runs (24 atoms): 47 to 56 s each on 16 vCPUs (AMD EPYC).", "r²SCAN relaxation of the cell, 2 runs (24 atoms): 700 to 2,652 s each on 16 vCPUs (Intel Xeon).", "r²SCAN bands in the DFT code (24 atoms): 174 s on 16 vCPUs (AMD EPYC)."]}